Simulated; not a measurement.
{"formula": "AgScP2S6", "space_group": "P-31c", "property": "point defect", "of": {"defect": "S vacancy"}, "method": {"name": "r²SCAN+rVV10 supercell at one k-point, searched from several starting structures in PBEsol, corrected for its size, and set against HSE06's band edges", "program": "VASP 6.6.1, with our DFT code for the band edges and the permittivity, and pydefect 0.10.1 for the correction", "known_error": "Seven anion vacancies' levels were 0.6 eV from measured ones on average; formation energies were 0.5 eV off for Schottky and Frenkel pairs, nearly all in halides, and a like calculation of neutral oxygen vacancies was 0.8 eV off."}, "notes": ["Charges from +2 to −2 were calculated, in a supercell of 60 atoms whose images lie 10.7 Å apart. There, at one mean-value k-point, away from Γ, VASP relaxed seven defect structures with PBEsol, and then, with r²SCAN+rVV10, the best at each charge that the defect held. A relaxation stops, often at its first step in the second functional, once it is predicted to gain under 4 meV more in the first or 8 meV in the second, and that gain is counted. One that runs out of steps may have up to 50 meV left. The size correction (after Kumagai and Oba) uses a static permittivity of 5.4 to 12.4 by axis.", "The remaining notes are on the crystal's structure and ground state.", "r²SCAN+rVV10 puts Cu's and Ag's filled d levels too high, so such a compound's gap is typically 0.6 to 1.1 eV too narrow, and can close."], "caution": "Some of these results are doubtful; see the notes after them.", "structure": {"cell": {"a": 6.163, "c": 12.914}, "sites": [["Ag", "2c", "1/3", "2/3", 0.25], ["Sc", "2a", 0, 0, 0.25], ["P", "4f", "1/3", "2/3", 0.6644], ["S", "12i", 0.0303, 0.3383, 0.6209]], "relaxed_in": "r²SCAN+rVV10", "starting_structure": "a measured one from the Crystallography Open Database"}, "values": {"host_band_gap_eV": 2.96, "stable_charges": [0], "transition_levels": [], "formation_energy_with_fermi_level_at_valence_band_top_eV": {"0": 1.11}, "formation_energy_with_fermi_level_in_mid_gap_eV": 1.11, "growth_for_these_energies": {"favours_the_defect": "most", "chemical_potentials_from_elements_at_0_K_eV": {"S": -0.5}, "in_equilibrium_with": ["solid AgP₂ from the Materials Project", "solid Sc₂S₃ from the Materials Project"]}, "opposite_growth": {"chemical_potentials_from_elements_at_0_K_eV": {"S": 0.0}, "in_equilibrium_with": ["elemental S"], "adds_to_formation_energy_eV": 0.5}}, "ground_state": {"method": "r²SCAN+rVV10", "program": "our DFT code", "energy_above_hull_meV_per_atom": 0, "magnetic_order": "none"}, "notes_on_the_results": {"notes": ["Aligned by the mean electrostatic potential, HSE06's valence-band top lies 0.46 eV below r²SCAN+rVV10's, and its conduction-band bottom 0.35 eV above r²SCAN+rVV10's, whose gap is 2.16 eV with the supercell's settings. Unless it is said below, a deep level stays put while those edges move, so its depth changes by that edge's shift.", "The defect is neutral at every Fermi level, with no level in the gap.", "At a charge of 0, its nearest P (at first 2.03 Å away) moves about 0.3 Å inwards.", "HSE06 often makes so wide a gap too narrow, by a few tenths of an eV or, in the widest, by over 2 eV, so levels may lie further from one edge or both than is given, and one just inside the true gap may be missed. The edges' error also passes into the formation energies of charged states, and of those with a shallow or localised carrier."]}, "run_times": {"this_property": ["Our DFT code, r²SCAN single point, 2 runs (20 atoms): 9 s (32 k-points) and 14 s (108 k-points) on 4 vCPUs (AMD EPYC).", "Our DFT code, r²SCAN single point with band energies, 3 runs (20 atoms, 32 k-points): from 7 s (bands at 31 k-points) to 9 s (bands at 26 k-points) on 16 vCPUs (AMD EPYC), summing to 24 s.", "Our DFT code, r²SCAN single point with band energies (20 atoms, 75 k-points, bands at 4 k-points): 10 s on 4 vCPUs (AMD EPYC).", "Our DFT code, HSE06 single point with band energies (20 atoms, 32 k-points, bands at 4 k-points): 1.7 min on 16 vCPUs (AMD EPYC).", "Our DFT code, r²SCAN DFPT Γ-point phonons, permittivity and Born charges with their ground state (20 atoms, 48 k-points, further k-points of its own for the field's response): 64 s on 16 vCPUs (AMD EPYC).", "pydefect, finite-size charge corrections, 6 runs: 2 to 3 s each on 4 vCPUs, summing to 15 s.", "Its runs, timed or not, include those on the perfect crystal, and any on an element, but not those behind its hull of competing phases."]}}